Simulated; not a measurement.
{"film": "amorphous Ga–Zn oxide (Ga:Zn = 1:1)", "defect": "an oxygen vacancy", "method": "Plane-wave PAW DFT in VASP 6.6.1, with the potentials In_d, Ga_d_GW, Zn, O and H, at 450 eV, in a periodic amorphous cell of about 72 metal atoms, made self-consistent at the one k-point (¼, ¼, ¼). Each run begins with a rough one in PBEsol, which in a charged cell gives a BRMIX warning, as it starts from neutral atoms. Every run is a single point at a structure that r²SCAN relaxed in our DFT code, in a cell that a learned potential had quenched. A defect's structure is a minimum from a search about one site. It needn't be the lowest there, nor its charge the stable one. The cell has one defect for about 100 O, and a uniform background cancels any charge. Its O are matched to the perfect film's by the least movement, which also names any vacant site, and a distance from the defect is from the nearest of that site and its H. The O K edge is the absorption of X-rays by one O's 1s electron, in the dipole approximation, as the mean of three polarisations. The cell is made self-consistent, without spin, with a whole 1s electron or half of one taken from that O and from the cell, in the meta-GGA r²SCAN or LAK. With that density held, the empty levels are found at four special k-points. A line's energy is its level, plus the cost in total energy of the whole hole in the same functional, plus one constant for each method, which puts crystalline ZnO's highest peak at 537.6 eV, the median of seven published spectra, which span 1.1 eV. Lines are Gaussians, 1 eV wide at half height, and there are no vibrations or excitations of a second electron. Everything is for 528 to 548 eV. The edge is where the cross-section first reaches 0.25 Mb, the mean energy is weighted by it, and a peak is a maximum that stands out by 3% of the highest. An initial-state shift is the depth of r²SCAN's 1s level with no hole, less the mean in the perfect cell. For that, the levels of the half of the atoms that lie furthest from the defect are aligned with the perfect cell's. The O is the hydroxyl's, or at a vacancy the one within 4 Å whose level the vacancy changes most, up or down. It's compared with the O at the same site of the perfect film. A film's spectrum would be the mean over all its O. In, Ga and Zn count as bonded to O within 2.65, 2.35 and 2.5 Å, and to H within 2.45, 2.2 and 2.25, and H to O within 1.3.", "film's_making": "The film is modelled by 8 cubic, periodic and stoichiometric cells of 162 atoms, with no surface and no hydrogen of their own. A learned potential cooled each from a melt, at 10 K/ps from 1,900 to 700 K, at no pressure. r²SCAN relaxed the cells to zero pressure, though a cube keeps a shear stress of about 1 GPa, and aged them: it put a vacancy (neutral, and +2) or a proton at each O, or a hydride beside each metal atom, relaxed, undid that and relaxed again, and kept any form that was over 0.04 eV lower with no O–O or metal–metal bond. A wider search can still find lower ones. A sputtered or ALD film isn't made so, and its structure may differ.", "known_errors": "At three sites in r²SCAN with a whole hole, a 3×3×3 mesh in place of the four k-points changed the cross-section by 1% on average, and moved the edge and peaks by at most 0.1 eV, though a faint peak can come or go. No larger cell was tried, and no second code has repeated a spectrum.", "lab_check": "Six measured peaks of crystalline β-Ga₂O₃, In₂O₃ and Mg(OH)₂ were compared with our nearest ones. On the scale that we had fixed beforehand, from the highest peaks of ZnO and MgO, r²SCAN's with a whole hole were 1.0 eV off on average, or 30% of the peaks' spacing, which misses our bar of 15%. That matched different peaks of MgO, so after seeing the spectra we set the scale here on ZnO alone. On it the miss is 0.5 eV (15%) with a whole hole in either functional, which is no fresh test. Half a hole does as well on the oxides, but gives no separate first peak in the hydroxide. The heights weren't checked, and we found no measured spectrum of a film like these or of a defect.", "series": "O K edges: oxygen vacancies in amorphous Ga–Zn oxide (Ga:Zn = 1:1)", "cell": {"name": "cell 8, site 152", "atoms_with_no_defect": "Ga36 Zn36 O90", "side_Å": 12.65, "film's_density_g/cm³": 5.17}, "charge": "0", "metals_about_the_vacant_site_in_the_perfect_film": "Ga2Zn", "atoms_within_4_Å_of_the_defect_or_described_below,_by_their_numbers_in_this_cell,_xyz_in_Å": "the vacant site: 0.00 0.00 0.00; Ga 28: -1.10 0.42 0.73; O 103: -0.86 0.82 -1.21; Zn 66: 1.02 -0.38 1.48; Ga 19: 0.54 -0.35 -1.87; O 125: 1.52 -1.70 -1.22; O 148: 2.53 0.63 0.82; O 119: -2.78 -0.28 0.59; O 115: -1.53 2.16 1.38; O 82: 1.68 1.12 -2.27; Zn 52: 2.32 1.94 -0.53; Zn 63: -2.20 0.00 -2.36; O 124: -0.87 -3.00 -0.90; O 126: 0.70 3.16 -0.42; Zn 68: -0.05 2.47 -2.16; O 80: 1.58 -2.52 1.41; Ga 17: 0.81 -3.23 -0.19; O 94: -0.64 -0.96 -3.14; Ga 12: -0.07 3.26 1.33; O 77: 1.02 -0.82 3.56; Ga 31: -3.47 -1.81 -0.20", "O": "atom 103", "is": "the most changed O within 4 Å", "neighbours_(and_how_many_O_each_metal_has)": "Ga at 1.93 Å (4 O), Zn at 1.94 Å (4 O), Ga at 2.00 Å (3 O), Zn at 2.07 Å (4 O)", "from_the_defect_Å": 1.7, "in_the_perfect_film": "Ga at 1.84 Å (4 O), Zn at 1.90 Å (4 O), Zn at 1.94 Å (4 O)", "moved_from_there_Å": 1.33, "initial-state_shift_in_r²SCAN_eV": 0.39, "of_which_the_change_from_the_perfect_film_eV": 0.7, "absorption_in_the_perfect_film": {"cross-section_in_Mb_at_every_0.5_eV_from_528_eV": {"r²SCAN, whole hole": "0.00 0.00 0.00 0.00 0.00 0.00 0.01 0.06 0.18 0.39 0.61 0.73 0.74 0.77 0.95 1.12 1.22 1.20 1.07 0.90 0.78 0.67 0.51 0.40 0.34 0.33 0.34 0.36 0.37 0.40 0.45 0.49 0.46 0.44 0.43 0.40 0.35 0.31 0.29 0.28 0.29", "r²SCAN, half a hole": "0.00 0.00 0.00 0.00 0.00 0.01 0.04 0.10 0.20 0.34 0.50 0.60 0.61 0.67 0.79 0.96 1.24 1.45 1.40 1.23 1.12 0.97 0.75 0.57 0.49 0.47 0.46 0.44 0.46 0.51 0.57 0.56 0.54 0.54 0.52 0.46 0.41 0.36 0.34 0.34 0.33", "LAK, whole hole": "0.00 0.00 0.00 0.00 0.00 0.00 0.02 0.07 0.20 0.40 0.60 0.71 0.72 0.78 0.97 1.15 1.23 1.16 1.01 0.85 0.73 0.62 0.47 0.37 0.32 0.31 0.34 0.36 0.37 0.40 0.43 0.46 0.44 0.42 0.41 0.38 0.34 0.31 0.28 0.28 0.29"}, "peaks_in_eV_(and_Mb)": {"r²SCAN, whole hole": "536.2 (1.23), 543.5 (0.49)", "r²SCAN, half a hole": "536.6 (1.46), 543.1 (0.57)", "LAK, whole hole": "536.0 (1.23), 543.5 (0.46)"}, "edge_eV": {"r²SCAN, whole hole": 532.19, "r²SCAN, half a hole": 532.19, "LAK, whole hole": 532.13}, "mean_energy_eV": {"r²SCAN, whole hole": 538.55, "r²SCAN, half a hole": 538.94, "LAK, whole hole": 538.49}}, "absorption_with_the_defect": {"cross-section_in_Mb_at_every_0.5_eV_from_528_eV": {"r²SCAN, whole hole": "0.00 0.00 0.00 0.00 0.00 0.00 0.01 0.05 0.13 0.27 0.62 1.04 1.04 0.79 0.71 0.81 1.00 1.11 0.98 0.77 0.65 0.62 0.62 0.60 0.56 0.53 0.49 0.51 0.57 0.53 0.47 0.48 0.48 0.47 0.45 0.41 0.40 0.41 0.41 0.40 0.41", "r²SCAN, half a hole": "0.00 0.00 0.00 0.00 0.00 0.01 0.03 0.08 0.15 0.28 0.55 0.86 0.96 0.89 0.86 0.92 1.05 1.16 1.03 0.86 0.80 0.80 0.82 0.85 0.79 0.64 0.58 0.66 0.69 0.63 0.60 0.58 0.56 0.57 0.54 0.51 0.52 0.51 0.49 0.50 0.48", "LAK, whole hole": "0.00 0.00 0.00 0.00 0.00 0.00 0.02 0.08 0.17 0.34 0.74 1.04 0.89 0.68 0.66 0.79 0.97 1.06 0.92 0.72 0.61 0.60 0.60 0.58 0.55 0.52 0.49 0.51 0.54 0.49 0.45 0.46 0.47 0.46 0.43 0.40 0.39 0.41 0.40 0.40 0.41"}, "peaks_in_eV_(and_Mb)": {"r²SCAN, whole hole": "533.7 (1.10), 536.5 (1.11), 542.1 (0.57)", "r²SCAN, half a hole": "533.9 (0.96), 536.5 (1.16), 539.5 (0.85), 541.8 (0.70)", "LAK, whole hole": "533.5 (1.05), 536.4 (1.06), 542.0 (0.54)"}, "edge_eV": {"r²SCAN, whole hole": 532.45, "r²SCAN, half a hole": 532.41, "LAK, whole hole": 532.3}, "mean_energy_eV": {"r²SCAN, whole hole": 538.99, "r²SCAN, half a hole": 539.3, "LAK, whole hole": 538.94}}, "change_from_the_perfect_film_eV": {"edge": {"r²SCAN, whole hole": 0.27, "r²SCAN, half a hole": 0.23, "LAK, whole hole": 0.17}, "mean energy": {"r²SCAN, whole hole": 0.44, "r²SCAN, half a hole": 0.36, "LAK, whole hole": 0.45}}, "run_times": ["r²SCAN ground state, with core levels and field gradients, in VASP, 2 runs (161 to 162 atoms): 541 to 551 s each on 16 vCPUs (AMD EPYC).", "r²SCAN single point with a core hole, and its absorption at that density, in VASP, 2 runs (161 to 162 atoms): 1,367 to 1,584 s each on 16 vCPUs (Intel Xeon).", "r²SCAN single point with half a core hole, and its absorption at that density, in VASP, 2 runs (161 to 162 atoms): 1,584 to 2,088 s each on 16 vCPUs (AMD EPYC).", "LAK single point with a core hole, and its absorption at that density, in VASP, 2 runs (161 to 162 atoms): 1,670 to 1,997 s each on 16 vCPUs (AMD EPYC, Intel Xeon).", "LAK ground state, with core levels and field gradients, in VASP, 2 runs (161 to 162 atoms): 419 to 845 s each on 16 vCPUs (Intel Xeon)."]}